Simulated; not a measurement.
{"formula": "TiMnGa2", "space_group": "P4/mmm", "property": "Bader charges", "method": {"name": "r²SCAN, with Bader's analysis of the density", "program": "our DFT code", "known_error": "In our tests on over 100 crystals, our DFT code's and VASP's mean charges of an element differed by 0.01 e in the median, and by about 0.3 e at most, in perchlorates, where our DFT code's match a calculation with all the electrons."}, "notes": ["A Bader charge is not an oxidation state: in a salt it's usually smaller, and in an alloy it also counts how the atoms share the space.", "Our own script averages the atoms' charges, and gives any maximum of the density on a bond between two like atoms of a non-metal or metalloid to those atoms.", "Electrons between the atoms, as in an electride, count as an atom's unless the density has a maximum there.", "The remaining notes are on the crystal's structure and ground state.", "r²SCAN can give a metal moments that are too large, or that the real one lacks, and can choose the wrong order."], "caution": "The crystal's structure or ground state is in some doubt; see the notes after the results.", "structure": {"cell": {"a": 2.786, "c": 7.633}, "sites": [["Ti", "1a", 0, 0, 0], ["Mn", "1b", 0, 0, 0.5], ["Ga", "2h", 0.5, 0.5, 0.2592]], "relaxed_in": "r²SCAN", "starting_structure": "a calculated one from the Alexandria database"}, "values": {"mean_charges_e": {"Ti": 0.94, "Mn": 0.34, "Ga": -0.64}, "mean_basin_volumes_Å3": {"Ti": 11.9, "Mn": 12.7, "Ga": 17.3}}, "ground_state": {"method": "r²SCAN", "program": "our DFT code", "energy_above_hull_meV_per_atom": 37, "magnetic_order": "ferromagnetic", "kind_of_order_is_decided_in_this_method": false}, "notes_on_the_results": {"notes": ["The remaining notes are on the crystal's structure and ground state.", "The crystal lies 37 meV per atom above another structure of this formula, one from Alexandria in space group P4/mmm too but with its atoms arranged differently.", "The magnetic order is undecided, since the lowest states are too close to rank with confidence."]}, "run_times": {"this_property": ["Our DFT code, r²SCAN single point with Bader charges (4 atoms, 3,468 k-points, spin-polarised): 56 s on 4 vCPUs (AMD EPYC)."]}}